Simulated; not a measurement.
{"formula": "(NHXeSF5)(AsF6)", "space_group": "P-1", "property": "orbital make-up of the electronic states", "method": {"name": "r²SCAN+rVV10, with Löwdin's projections of the states", "program": "our DFT code", "known_error": "In our tests on 61 crystals, our DFT code and VASP agreed within 0.05 eV on a centre and 1 point on a share nine times in ten, but another choice of orbitals often changes a share by 10 to 60% of itself, and typically moves a centre by 0.1 eV, or by 0.3 for an early metal's d and 0.7 for a metal's p."}, "notes": ["Our DFT code projects the states on free atoms' orbitals, made orthogonal by Löwdin's method, and our own script averages over energy, so counts and shares are approximate.", "A shell's centre is the mean energy of the middle 80% of its filled states, over all its element's atoms, and its marks are the means around their 10% and 90% points. Its count includes its share of the bonds, so a formally empty shell has one too.", "What a shell has below the lowest energy that is counted, as in the 2s bands of N, O and F, is left out, so its count can be short.", "Energies are from the valence-band top, and states are counted down to −12 eV, or −17 for As 4s. A shell may have gaps between its marks, so its centre is a mean and needn't be a level. Weight in a distant band can pull a mark far out, and the centre too.", "The shares of the highest filled and the lowest empty state are means over any states that are degenerate with them. Those within 0.3 eV can differ, since a flatter band nearby can outweigh that state.", "The rest of the states lies in shells that aren't named, such as most elements' outer s, or in no orbital, as between the atoms.", "These states are calculated without spin–orbit coupling, which would split Xe 5p.", "The remaining notes are on the crystal's structure and ground state.", "In a crystal of molecules, the gap in r²SCAN+rVV10 was typically 35 to 45% narrower than by G₀W₀ in our tests."], "structure": {"cell": {"a": 5.26, "b": 6.991, "c": 11.558, "alpha": 87.66, "beta": 83.33, "gamma": 86.41}, "sites": [["As", "2i", 0.1186, 0.2359, 0.3336], ["N", "2i", 0.4763, 0.3411, 0.7896], ["H", "2i", 0.4435, 0.488, 0.7855], ["Xe", "2i", 0.3903, 0.2649, 0.6275], ["S", "2i", 0.2728, 0.254, 0.9091], ["F", "2i", 0.0171, 0.3096, 0.851], ["F", "2i", 0.1137, 0.002, 0.2922], ["F", "2i", 0.0953, 0.809, 0.5442], ["F", "2i", 0.1303, 0.6891, 0.7458], ["F", "2i", 0.1036, 0.1781, 0.0203], ["F", "2i", 0.1416, 0.4682, 0.3791], ["F", "2i", 0.2604, 0.4612, 0.9621], ["F", "2i", 0.2894, 0.0488, 0.8556], ["F", "2i", 0.3741, 0.1637, 0.4184], ["F", "2i", 0.3457, 0.2812, 0.2163], ["F", "2i", 0.4787, 0.8014, 0.0293]], "relaxed_in": "r²SCAN+rVV10", "starting_structure": "a measured one from the Crystallography Open Database"}, "values": {"filled_shells": {"As 4s": {"electrons_per_atom": 0.6, "centre_eV": -9.48, "lower_mark_eV": -9.5, "upper_mark_eV": -9.4}, "As 4p": {"electrons_per_atom": 0.9, "centre_eV": -5.67, "lower_mark_eV": -6.0, "upper_mark_eV": -4.8}, "N 2p": {"electrons_per_atom": 3.7, "centre_eV": -3.21, "lower_mark_eV": -7.4, "upper_mark_eV": -0.1}, "H 1s": {"electrons_per_atom": 0.3, "centre_eV": -5.87, "lower_mark_eV": -8.3, "upper_mark_eV": -2.7}, "Xe 5p": {"electrons_per_atom": 4.9, "centre_eV": -2.48, "lower_mark_eV": -5.5, "upper_mark_eV": -0.7}, "S 3p": {"electrons_per_atom": 1.2, "centre_eV": -8.42, "lower_mark_eV": -8.6, "upper_mark_eV": -7.3}, "F 2p": {"electrons_per_atom": 5.4, "centre_eV": -3.42, "lower_mark_eV": -6.7, "upper_mark_eV": -1.6}}, "shares_within_0.3_eV_of_the_valence_band_top_percent": {"N 2p": 54, "Xe 5p": 24, "F 2p": 13, "S 3p": 1, "the rest": 8}, "shares_within_0.3_eV_of_the_conduction_band_bottom_percent": {"Xe 5p": 43, "N 2p": 36, "F 2p": 8, "S 3p": 1, "the rest": 12}, "shares_of_the_highest_filled_state_percent": {"N 2p": 55, "Xe 5p": 24, "F 2p": 13, "S 3p": 1, "the rest": 8}, "shares_of_the_lowest_empty_state_percent": {"Xe 5p": 42, "N 2p": 33, "F 2p": 8, "As 4s": 1, "H 1s": 1, "the rest": 14}}, "ground_state": {"method": "r²SCAN+rVV10", "program": "our DFT code", "energy_above_hull_meV_per_atom": 211, "magnetic_order": "none"}, "notes_on_the_results": {"notes": ["The remaining notes are on the crystal's structure and ground state.", "Its volume ends 5% smaller than in the measured structure from which it began. The calculation leaves out thermal and zero-point expansion."]}, "run_times": {"this_property": ["Our DFT code, r²SCAN+rVV10 single point with density of states (32 atoms, 60 k-points, 440-point k-mesh for the density of states): 71 s on 16 vCPUs (AMD EPYC)."]}}